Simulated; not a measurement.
{"formula": "RbScAu2Sb2", "space_group": "P-3m1", "property": "relaxed structure and formation energy", "method": {"name": "r²SCAN+rVV10", "program": "dft"}, "notes": ["A learned potential took the relaxation's first steps, and DFT finished it. No distortion of lower symmetry was looked for, except any that an order of spins or orbitals brings, so the crystal may be unstable against one.", "The values with spin–orbit coupling rest on a further run, with no atom moved. All the others leave it out.", "The hull is built from a list of measured and predicted phases of these elements, in the same method. Most of those were relaxed by a learned potential and then loosely by DFT, which in a few left the potential's cell as it was.", "In our tests the cohesive energies of 22 transition metals missed by 0.4 eV per atom on average, and a compound carries its elements' errors in proportion.", "The states at the Fermi level are averaged over about 0.1 eV.", "Our list of phases has no other structure of this formula, so none was compared."], "structure": {"cell": {"a": 4.554, "c": 9.119}, "sites": [["Rb", "1a", 0, 0, 0], ["Sc", "1b", 0, 0, 0.5], ["Au", "2d", "1/3", "2/3", 0.3511], ["Sb", "2d", "1/3", "2/3", 0.7189]], "relaxed_in": "r²SCAN+rVV10", "before_relaxation": {"source": "a calculated one from the Alexandria database", "space_group": "P-3m1", "cell": {"a": 4.611, "c": 9.334}, "sites": [["Rb", "1a", 0, 0, 0], ["Sc", "1b", 0, 0, 0.5], ["Au", "2d", "1/3", "2/3", 0.3564], ["Sb", "2d", "1/3", "2/3", 0.7159]]}}, "values": {"formation_energy_eV_per_atom": -0.661, "energy_above_hull_meV_per_atom": 0, "cohesive_energy_eV_per_atom": 3.7, "band_gap_eV": 0.0, "states_at_fermi_level_per_eV_per_atom": 0.25, "unenhanced_sommerfeld_coefficient_mJ_per_K2_per_mol_of_atoms": 0.58, "density_g_per_cm3": 7.78, "volume_Å3_per_atom": 27.3, "magnetic_order": "none", "formation_energy_with_spin_orbit_eV_per_atom": -0.67, "band_gap_with_spin_orbit_eV": 0.0, "states_at_fermi_level_with_spin_orbit_per_eV_per_atom": 0.25, "dimensions_of_bonding": 3, "is_polar": false, "nearest_neighbours_Å": {"Au–Sb": 2.71, "Sc–Au": 2.96, "Rb–Sb": 3.67}, "neighbours": {"Rb": "6 Sb at 3.67 Å, 6 Au at 4.14 Å, 6 Rb at 4.55 Å and 2 Sc at 4.56 Å", "Sc": "6 Au at 2.96 Å and 6 Sb at 3.30 Å", "Au": "4 Sb (3 at 2.71 and 1 at 3.35 Å), 3 Sc at 2.96 Å, 3 Au at 3.78 Å and 3 Rb at 4.14 Å", "Sb": "4 Au (3 at 2.71 and 1 at 3.35 Å), 3 Sc at 3.30 Å and 3 Rb at 3.67 Å"}, "lowest_mixture_of_other_formulas": [{"formula": "RbAuSb2", "space_group": "P2/m", "share_of_atoms": 0.333, "formation_energy_eV_per_atom": -0.362, "structure_is_from": "Alexandria"}, {"formula": "ScAu2", "space_group": "I4/mmm", "share_of_atoms": 0.25, "formation_energy_eV_per_atom": -0.869, "structure_is_from": "the Materials Project"}, {"formula": "RbAuSb", "space_group": "Cmcm", "share_of_atoms": 0.25, "formation_energy_eV_per_atom": -0.474, "structure_is_from": "our own calculations"}, {"formula": "ScSb", "space_group": "Fm-3m", "share_of_atoms": 0.167, "formation_energy_eV_per_atom": -1.13, "structure_is_from": "the Materials Project"}], "energy_above_that_mixture_meV_per_atom": -16}, "notes_on_the_results": {"notes": ["The formation energy is relative to bcc Rb, hcp Sc (ferromagnetic in r²SCAN+rVV10, unlike the real metal; the moments lower that metal by about 40 meV per Sc atom), fcc Au and rhombohedral Sb.", "The relaxed crystal is itself among the listed phases, one from Alexandria.", "No lower state came from starting with parallel spins.", "Its electrons could fill whole bands, but these overlap the next by at least 1.07 eV."], "on_the_method": {"known_error": "On compounds with a large volume per atom in our tests, it missed measured formation enthalpies by 0.06 eV per atom and volumes by 1.7% on average. Its competing phases and elements may have used any of our builds. Put on one zero, their energies agreed within 0.13 meV per atom in nine of ten, but about one magnetic run in fifty ended in another state."}}, "run_times": {"relaxation_and_ground_state": ["The learned potential PET-MAD, first guess at the structure, which DFT may not use (6 atoms): 11 s on 4 vCPUs (AMD EPYC).", "r²SCAN+rVV10 single point, 5 runs (6 atoms): from 9 s (243 k-points, light settings) to 20 s (243 k-points, spin-polarised, light settings) on 4 vCPUs (Intel Xeon), summing to 73 s.", "r²SCAN+rVV10 relaxation, 2 runs (6 atoms): 10 s (243 k-points, 5 steps) and 12 s (576 k-points, 4 steps) on 16 vCPUs (Intel Xeon).", "r²SCAN+rVV10 single point with band energies (6 atoms, 375 k-points, bands at 208 k-points): 8 s on 16 vCPUs (Intel Xeon).", "r²SCAN+rVV10 single point with density of states (6 atoms, 196 k-points, 1,568-point k-mesh for the density of states): 5 s on 16 vCPUs (Intel Xeon).", "r²SCAN+rVV10+SOC single point with density of states (6 atoms, 196 k-points, 1,568-point k-mesh for the density of states): 33 s on 16 vCPUs (Intel Xeon).", "Together these used 24 vCPU-minutes."]}}